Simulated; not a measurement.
{"formula": "Cu2BeSnS4", "space_group": "I-42m", "property": "point defect", "of": {"defect": "N on S's site"}, "method": {"name": "HSE06 supercell at one k-point, with the atoms held where r²SCAN left them after a search in PBEsol, and corrected for its size", "program": "VASP 6.6.1, with our DFT code for the band gap and the permittivities, our DFT code for the step to the valence-band top, and pydefect 0.10.1 for the correction", "known_error": "Only two deep acceptors' levels were checked, which were 0.06 and 0.13 eV deeper than measured. Any check of this hybrid's levels against measurement, here or in the notes, used r²SCAN's step from the supercell's highest filled level to the valence-band top. None was repeated with the hybrid's own step, which is used here. That step is calculated in our DFT code, and is taken to be the same in VASP."}, "notes": ["Charges from +1 to −1 were calculated, in a supercell of 48 atoms whose images lie 9.9 Å apart. There, at one mean-value k-point, away from Γ, VASP relaxed eight defect structures with PBEsol, and then, with r²SCAN, the best at each charge that the defect held. A relaxation stops, often at its first step in the second functional, once it is predicted to gain under 4 meV more in the first or 8 meV in the second, and that gain is counted. One that runs out of steps may have up to 50 meV left. The size correction (after Kumagai and Oba) uses a static permittivity of 9.6 to 10.8 by axis, from our DFT code's perturbation theory with r²SCAN. That functional gives this crystal a direct gap of only 0.34 eV, so the permittivity is a rough one, from a coarse k-mesh that avoids the points of high symmetry.", "Only the nearest neighbours are listed, so longer bonds may be left out.", "The remaining notes are on the crystal's structure and ground state.", "r²SCAN puts Cu's and Ag's filled d levels too high, so such a compound's gap is typically 0.6 to 1.1 eV too narrow, and can close."], "structure": {"cell": {"a": 5.23, "c": 10.712}, "sites": [["Cu", "4d", 0, 0.5, 0.25], ["Be", "2a", 0, 0, 0], ["Sn", "2b", 0, 0, 0.5], ["S", "8i", 0.2243, 0.2243, 0.1255]], "relaxed_in": "r²SCAN", "starting_structure": "a calculated one, made by putting other elements into a structure from the Materials Project or the Crystallography Open Database and relaxing it with the learned potential PET-OMat"}, "values": {"host_band_gap_eV": 1.16, "stable_charges": [0, -1], "transition_levels": [{"charges": "0/-1", "above_valence_band_eV": 0.47, "below_conduction_band_eV": 0.68}]}, "ground_state": {"method": "r²SCAN", "program": "our DFT code", "energy_above_hull_meV_per_atom": 26, "magnetic_order": "none"}, "notes_on_the_results": {"notes": ["VASP then ran HSE06 on three of the defect's structures and on the perfect cell, with the atoms held. Those are the states that were stable in r²SCAN or might become so, and the hybrid hasn't tested any other charge. The valence-band top is the perfect cell's highest level, moved by HSE06's own step from its k-point to the true top, and the gap of 1.2 eV is HSE06's by our DFT code. These values leave out spin–orbit coupling, which hardly changes the ground state's gap. The step from the perfect cell's highest filled level to the valence-band top is 0.36 eV, by two HSE06 runs in our DFT code on r²SCAN's structures: the perfect supercell at its one k-point, and the crystal's own cell on a k-mesh. Having only one k-point shifts that level, usually downwards through the exact exchange, and counting the step from it cancels that error.", "As the Fermi level rises through the gap, the defect's charge goes from 0 to −1. (0/−1) lies 0.47 eV above the valence-band top and 0.68 eV below the conduction-band bottom. No positive state was found to be stable in the gap.", "Counting from the valence-band top, the study from r²SCAN's energies, in the same gap, has (0/−1) at 0.80 eV.", "At a charge of −1, it has 1 Be at 1.65 Å, 2 Cu at 1.99 Å and 1 Sn at 2.05 Å, where S had 1 Be at 2.13 Å, 2 Cu at 2.29 Å and 1 Sn at 2.44 Å. At a charge of 0, with one unpaired electron and 75% of the atoms' spin on two Cu and one N, it has 1 Be at 1.68 Å, 2 Cu at 1.95 Å and 1 Sn at 2.08 Å, where S had 1 Be at 2.13 Å, 2 Cu at 2.29 Å and 1 Sn at 2.44 Å."]}, "run_times": {"this_property": ["Our DFT code, HSE06 single point with band energies (8 atoms, 5×5×5 k-mesh, bands at 1 k-point): 39 s on 16 vCPUs (AMD EPYC).", "Our DFT code, r²SCAN single point with band energies (8 atoms, 147 k-points, bands at 4 k-points): 9 s on 4 vCPUs (AMD EPYC).", "Our DFT code, r²SCAN DFPT permittivity and Born charges with their ground state (8 atoms, 75 k-points): 4.8 min on 4 vCPUs (AMD EPYC).", "Our DFT code, r²SCAN DFPT Γ-point phonons with their ground state (8 atoms, 75 k-points): 15 min on 4 vCPUs (AMD EPYC).", "pydefect, finite-size charge corrections, 13 runs: 2 s each on 4 vCPUs (AMD EPYC), summing to 26 s.", "Our DFT code, HSE06 single point of the perfect supercell for the step to the valence-band top (48 atoms, 1 k-point): 22 s on 16 vCPUs (Intel Xeon).", "Our DFT code, HSE06 single point with band edges for the step to the valence-band top (8 atoms, 180 k-points): 10 s on 16 vCPUs (Intel Xeon).", "Its runs, timed or not, include those on the perfect crystal, and the semilocal search for the defect's structures."]}}